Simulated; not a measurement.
{"formula": "Zr2WMn3", "space_group": "R-3m", "property": "orbital make-up of the electronic states", "method": {"name": "r²SCAN, with Löwdin's projections of the states", "program": "our DFT code", "known_error": "In our tests on 61 crystals, our DFT code and VASP agreed within 0.05 eV on a centre and 1 point on a share nine times in ten, but another choice of orbitals often changes a share by 10 to 60% of itself, and typically moves a centre by 0.1 eV, or by 0.3 for an early metal's d and 0.7 for a metal's p."}, "notes": ["Our DFT code projects the states on free atoms' orbitals, made orthogonal by Löwdin's method, and our own script averages over energy, so counts and shares are approximate.", "A shell's centre is the mean energy of the middle 80% of its filled states, over all its element's atoms, and its marks are the means around their 10% and 90% points. Its count includes its share of the bonds, so a formally empty shell has one too.", "Energies are from the Fermi level, and states are counted down to −12 eV, or −17 for Zr 4d and W 5d. A shell may have gaps between its marks, so its centre is a mean and needn't be a level. Weight in a distant band can pull a mark far out, and the centre too.", "Densities of states are of both spins, and are converged to about 5%, except beside narrow peaks and in dips. Those at the Fermi level are averaged over about 0.1 eV, so beside a steep edge they take in its tail.", "The rest of the states lies in shells that aren't named, such as most elements' outer s, or in no orbital, as between the atoms. Most metals' empty p shells aren't projected on, so their neighbours' counts and shares take in part of that weight.", "These states are calculated without spin–orbit coupling, which would split W 5d.", "The remaining notes are on the crystal's structure and ground state.", "r²SCAN can give a metal moments that are too large, or that the real one lacks, and can choose the wrong order."], "values": {"filled_shells": {"Zr 4d": {"electrons_per_atom": 3.1, "centre_eV": -1.85, "lower_mark_eV": -3.9, "upper_mark_eV": -0.5}, "W 5d": {"electrons_per_atom": 5.1, "centre_eV": -2.48, "lower_mark_eV": -3.9, "upper_mark_eV": -0.9}, "Mn 3d": {"electrons_per_atom": 5.8, "centre_eV": -1.96, "lower_mark_eV": -3.6, "upper_mark_eV": -0.5}}, "states_at_the_fermi_level_per_eV_per_atom": 0.61, "mean_states_per_eV_per_atom_in_ranges_from_the_fermi_level": {"−1.5 to 0 eV": 1.39, "−0.3 to 0 eV": 0.91, "0 to 0.3 eV": 0.49, "0 to 1.5 eV": 0.89}, "shares_at_the_fermi_level_percent": {"Mn 3d": 52, "Zr 4d": 20, "W 5d": 11, "the rest": 18}, "states_at_the_fermi_level_per_eV_per_atom_of_its_element": {"Zr 4d": 0.37, "W 5d": 0.38, "Mn 3d": 0.63}}, "structure": {"cell": {"a": 5.245, "c": 12.122}, "sites": [["Zr", "6c", 0, 0, 0.3752], ["W", "3a", 0, 0, 0], ["Mn", "9d", 0.5, 0, 0.5]], "relaxed_in": "r²SCAN", "starting_structure": "a calculated one from the Alexandria database"}, "ground_state": {"method": "r²SCAN", "program": "our DFT code", "energy_above_hull_meV_per_atom": 84, "magnetic_order": "ferrimagnetic"}, "notes_on_the_results": {"notes": ["Within 1.5 eV of the Fermi level the density of states, per eV and atom and averaged over about 0.1 eV, is highest (2.01) at −1.25 eV. It stays above half of that from −2.93 to −0.53 eV, which reaches beyond those 1.5 eV. Within 1.5 eV of the Fermi level it is lowest (0.49) at +0.15 eV."]}, "run_times": {"this_property": ["Our DFT code, r²SCAN single point with density of states (6 atoms, 8×8×8 k-mesh, 16×16×16 k-mesh for the density of states, spin-polarised): 28 s on 16 vCPUs (AMD EPYC)."]}}